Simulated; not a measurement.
{"formula": "GdPd3", "space_group": "Pm-3m", "property": "relaxed structure and ground state", "method": {"name": "AM05", "program": "VASP 6.6.1", "in_general": "The crystal is relaxed with density functional theory in VASP, a plane-wave PAW code, using AM05, a GGA functional, with spin. DFT starts from a learned potential's guess (PET-MAD or PET-OMat) where that lies near the starting structure, and from the starting structure too where the guess goes far. A few collinear magnetic orders are tried wherever a moment survives, and the relaxation keeps the starting symmetry unless such an order lowers it. All this is at 0 K, for perfectly ordered crystals, without zero-point energy, spin–orbit coupling, a Hubbard U or long-range dispersion forces. VASP gives the energies, forces and stresses, and our own optimiser moves the atoms and the cell, with the stress corrected for the finite cutoff."}, "caution": "Some of these results are doubtful; see the notes after them.", "structure": {"cell": {"a": 4.07}, "sites": [["Gd", "1a", 0, 0, 0], ["Pd", "3c", 0, 0.5, 0.5]], "relaxed_in": "AM05", "starting_structure": "a measured one from the Crystallography Open Database", "before_relaxation": {"space_group": "Pm-3m", "cell": {"a": 4.08}, "sites": [["Gd", "1a", 0, 0, 0], ["Pd", "3c", 0, 0.5, 0.5]]}}, "values": {"volume_Å3_per_atom": 16.86, "density_g_per_cm3": 11.74, "formation_energy_eV_per_atom": -0.837, "band_gap_eV": 0.0, "magnetic_order": "antiferromagnetic", "net_spin_moment_μB_per_formula_unit": 0.0, "largest_atomic_spin_moment_μB": 6.92}, "measured": ["Measured at an unlisted temperature: a = 4.080 Å (Pramana, Journal of Physics 22, 329, 1984; COD 1522422). The relaxed volume is 0.7% smaller."], "notes_on_the_results": {"notes": ["Relaxed GdPd₃: space group Pm-3m, 4 atoms in the primitive cell, 16.86 Å³ per atom, 11.74 g/cm³", "Neighbours: Gd has 12 Pd at 2.88 Å [cuboctahedron]. Pd has 4 Gd at 2.88 Å and 8 Pd at 2.88 Å [cuboctahedron].", "Formation energy: −0.837 eV per atom, from hcp Gd (space group P6_3/mmc, antiferromagnetic in AM05, unlike the real metal) and fcc Pd (space group Fm-3m).", "Magnetism: undecided, since the lowest states are too close to rank with confidence. One has a net moment of 7.1 μB per formula unit, and the results here are for another, which is antiferromagnetic, with no net moment. Spins are opposed in all of the Gd–Gd pairs at 4.07 Å and in none at 5.76 Å. The spins form alternating (111) layers, 2.3 Å apart. The moments within atomic spheres, whose radii are about 0.4 of each atom's shortest bond and so grow with it, are Gd ±6.92 μB.", "This is the lowest state found from four collinear starts. On the structure relaxed from parallel spins, rougher runs with fewer k-points give the states these energies in meV per Gd, by the share of Gd–Gd pairs that are opposed: this order (all at 4.07 Å), −5.0; parallel, 0; 1/3 at 4.07 Å, +0.6; 2/3 at 4.07 Å, +0.8. With each relaxed and with the full k-points, this state lies 3.0 meV per Gd below parallel spins.", "Band gap (AM05): none, so it is a metal. The density of states at the Fermi level, averaged over about 0.1 eV, is 0.42 per eV per atom."]}, "run_times": {"this_calculation": ["VASP, AM05 single point, 7 runs (spin-polarised): from 28 s (4 atoms, 5×5×5 k-mesh, light settings) to 3.5 min (8 atoms, 1,024 k-points) on 16 vCPUs (AMD EPYC), summing to 13 min.", "The learned potential PET-OMat, finite-difference Hessian to precondition DFT's relaxation, 4 runs: from 6 s (8 atoms) to 10 s (4 atoms) on 4 vCPUs (AMD EPYC), summing to 35 s.", "VASP, AM05 relaxation, 4 runs (spin-polarised): from 2.4 min (4 atoms, 7×7×7 k-mesh, 4 steps) to 4.6 min (4 atoms, 13×13×13 k-mesh, 3 steps) on 16 vCPUs (AMD EPYC), summing to 14 min.", "VASP, AM05 single point with band energies (8 atoms, 1,024 k-points, bands at 47 k-points, spin-polarised): 5.2 min on 16 vCPUs (AMD EPYC).", "Together these used 8.5 vCPU-hours."]}}